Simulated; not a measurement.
{"formula": "NiPdO3", "space_group": "R-3", "property": "electronic permittivity and Born charges", "method": {"name": "HSE06 perturbation theory, with the ions held, on the structure from r²SCAN+U (U = 2.4 eV on Ni), in its magnetic order", "program": "dft", "known_error": "In our tests of HSE06 on 15 magnetic insulators, beside four in which it gave no value or didn't finish, the electronic permittivity was typically 6% from the measured one, and no crystal's mean error was much over 10%, except in two compounds of Eu, whose values were 20 and 51% too high."}, "notes": ["The indices and the reflectance, at normal incidence, hold well below the gap and above the vibrations, and the polarisability is by Clausius and Mossotti's relation. A single permittivity is a mean over directions, and the single index and the reflectance follow from the mean electronic permittivity. The principal indices are listed lowest first, and the birefringence is their spread.", "Tensors have x along a and y in the plane of a and b, and a Born tensor is that of the atom at its site's listed position, with a row for each direction of the field.", "The structure's stability wasn't tested in HSE06.", "The remaining notes are on the crystal's structure and ground state.", "In our tests on oxides of divalent Mn or Ni, the gap in r²SCAN with a U was mostly too narrow, by up to 1.8 eV.", "r²SCAN+U can choose the wrong magnetic order, or give one to a crystal that really has none."], "structure": {"cell": {"a": 5.096, "c": 13.755}, "sites": [["Ni", "6c", 0, 0, 0.1434], ["Pd", "6c", 0, 0, 0.3429], ["O", "18f", 0.0071, 0.3076, 0.2507]], "relaxed_in": "r²SCAN+U (U = 2.4 eV on Ni)", "starting_structure": "a guess, made by putting other elements into another crystal's structure, and relaxing or resizing it with learned potentials"}, "values": {"electronic_permittivity": 7.89, "refractive_index": 2.81, "principal_refractive_indices": [2.675, 2.873, 2.873], "birefringence": 0.197, "reflectance_below_the_gap": 0.225, "electronic_polarisability_Å3_per_formula_unit": 8.57, "electronic_permittivity_tensor": [[8.25, 0, 0], [0, 8.25, 0], [0, 0, 7.16]], "born_charges_e": [{"site": "Ni", "mean": 2.23, "tensor": [[1.88, 0.46, 0], [-0.46, 1.88, 0], [0, 0, 2.93]]}, {"site": "Pd", "mean": 3.2, "tensor": [[3.76, -0.2, 0], [0.2, 3.76, 0], [0, 0, 2.08]]}, {"site": "O", "mean": -1.81, "tensor": [[-1.3, 0.04, -0.89], [0.21, -2.46, -0.23], [-0.63, -0.41, -1.67]]}]}, "ground_state": {"method": "r²SCAN+U", "program": "dft", "energy_above_hull_meV_per_atom": 0, "magnetic_order": "antiferromagnetic"}, "run_times": {"this_property": ["HSE06 single point (10 atoms, 50 k-points, spin-polarised): 20 s on 16 vCPUs (AMD EPYC).", "HSE06 DFPT permittivity and Born charges with their ground state (10 atoms, 50 k-points, further k-points of its own for the field's response, spin-polarised): 2.2 min on 16 vCPUs (AMD EPYC).", "Together these used 41 vCPU-minutes."]}}